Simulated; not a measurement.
{"material": "amorphous Al₇₄Zr₁₄Hf₁₂ oxynitride with 50% N", "family": "amorphous high-κ oxides", "design": {"base": "Al", "second": "Zr", "second_percent": 14, "third": "Hf", "third_percent": 12, "fourth": null, "fourth_percent": 0, "nitrogen": 50}, "nominal_atomic_percent": {"Al": 32.12, "Hf": 5.21, "N": 28.3, "O": 28.3, "Zr": 6.08}, "method": "One cell of this glass, which learned potentials quenched from the melt and DFT then relaxed. One cell's values scatter about the glass's. Springs kept the hot anions from pairing. So fast a quench leaves more disorder than a real glass has, and the composition may really crystallise or unmix. VASP then calculated the cells in r²SCAN+rVV10 at one k-point, without spin. A cell counts as relaxed if no force is over 0.15 eV/Å. A learned potential proposes how the ions follow a strain or a field, and directions in which it slides are pinned. That can leave one cell's modulus a fifth too high. The moduli are Voigt's averages, an upper bound. Neighbours are counted within 1.32 times the cation's usual distance to its three nearest anions, and their means are over the cations. The mean bond length averages each kind of bond's median. The formation energy is from the elements' crystals and molecules, whose runs had their own cutoff and k-meshes, with no correction. The electrons' responses are plain r²SCAN's. The spectrum is of independent electrons on a finer mesh, with the empty bands raised by HSE06's shift. Tauc's line is fitted where α is 30,000 to 200,000 per cm, and no gap is given where it ends well below the cells' lowest transitions. The index is at 633 nm, from ε∞ in a finite field, with that spectrum's dispersion.", "check_against_measurements": {"summary": "Against measurements on dense films and bulk glasses of oxides and oxynitrides, this method's mean error, and its root-mean-square error in a change, were: density 1% low and 5% (45 cases); Young's modulus 18% low and 21% (29 cases); index 1% high and 3% (34 cases); dielectric constant κ 3% low and 37% (76 cases); Tauc gap 13% low and 23% (31 cases, and 1 with no value). Over amorphous materials of all sorts, they were 1% high and 2% for 50 bond lengths, and 1% high and 13% for 53 coordination numbers. No formation energy or thermal conductivity was compared.", "properties": {"density": {"bar": "met", "least_change_taken_as_resolved": "12%"}, "Young's modulus": {"bar": "missed, with an error in a change of 21% (23% among films), against a bar of 11% and 64% for predicting no change", "least_change_taken_as_resolved": "26%"}, "refractive index": {"bar": "missed, with an error in a change of 4.1% among films, against a bar of 3.5% and 19% for predicting no change", "least_change_taken_as_resolved": "7%"}, "dielectric constant κ": {"bar": "missed, with an error in a change of 37% (45% among films), against a bar of 15% and 90% for predicting no change", "least_change_taken_as_resolved": "57%"}, "Tauc gap": {"bar": "missed, with an error in a change of 23%, against a bar of 9% and 39% for predicting no change", "least_change_taken_as_resolved": "26%"}, "mean bond length": {"bar": "missed, with an error in a change of 2.7% among films, against a bar of 2% and 22% for predicting no change", "least_change_taken_as_resolved": "4%"}, "mean coordination number": {"bar": "missed, with an error in a change of 13% (15% among films), against a bar of 10% and 69% for predicting no change", "least_change_taken_as_resolved": "17%"}}}, "atoms_in_the_cell": {"Al": 32, "Hf": 5, "N": 28, "O": 28, "Zr": 6}, "density_g_per_cm3": 4.494, "youngs_modulus_gpa": 177.79, "mean_coordination": 4.535, "mean_bond_length_angstrom": 1.942, "formation_energy_ev_per_atom": -2.322, "static_dielectric_constant": 12.683, "refractive_index": 2.079, "tauc_gap_ev": 3.959, "bulk_modulus_gpa": 139.495, "shear_modulus_gpa": 69.04, "electronic_dielectric_constant": 4.154, "hse06_gap_between_levels_at_gamma_ev": 3.661, "failures": [], "structure_from_the_learned_potential": {"cubic_cell_side_angstrom": 10.525, "positions_angstrom": {"Al": [[4.468, 8.575, 2.125], [4.098, 2.25, 7.563], [6.649, 9.527, 0.041], [7.278, 9.409, 3.162], [3.202, 7.93, 9.731], [6.34, 7.381, 8.394], [3.009, 5.48, 1.203], [3.754, 5.129, 8.815], [1.558, 9.158, 7.594], [10.269, 3.801, 7.803], [7.186, 0.755, 8.723], [3.692, 1.377, 5.143], [8.681, 2.492, 10.164], [8.427, 6.382, 6.885], [9.373, 7.13, 1.476], [7.839, 4.013, 4.523], [0.593, 6.27, 9.526], [8.92, 1.407, 4.099], [0.568, 3.395, 4.92], [6.621, 1.161, 5.777], [7.506, 4.688, 1.712], [4.714, 9.802, 7.669], [2.51, 9.163, 4.51], [9.804, 1.128, 7.038], [5.506, 6.486, 0.193], [8.2, 6.79, 4.156], [8.085, 5.449, 9.906], [3.023, 4.669, 6.057], [1.488, 8.755, 1.487], [10.353, 8.36, 3.505], [5.562, 3.378, 10.057], [0.91, 0.673, 4.033]], "Hf": [[1.781, 2.987, 10.063], [9.538, 8.664, 8.948], [6.215, 1.458, 2.276], [2.9, 2.662, 2.337], [10.124, 3.223, 1.98]], "N": [[8.462, 5.974, 2.544], [6.405, 4.943, 0.265], [4.652, 5.38, 5.545], [3.394, 4.219, 10.413], [6.747, 3.598, 2.957], [6.845, 8.01, 4.173], [8.29, 10.203, 9.864], [1.221, 9.534, 3.23], [4.464, 1.935, 3.559], [7.264, 0.611, 4.049], [1.537, 2.401, 3.72], [6.614, 3.014, 5.62], [0.692, 7.585, 8.184], [7.567, 5.612, 5.433], [5.608, 10.385, 9.217], [4.561, 6.76, 9.156], [5.963, 9.785, 1.764], [4.878, 0.789, 6.54], [8.926, 8.928, 2.331], [3.093, 9.436, 8.551], [3.204, 9.065, 0.802], [9.854, 7.359, 4.982], [8.885, 4.092, 0.522], [9.419, 6.812, 10.166], [9.417, 3.263, 4.09], [7.303, 5.697, 8.229], [4.011, 8.465, 3.891], [4.913, 3.709, 8.283]], "O": [[5.503, 8.326, 7.042], [4.414, 6.798, 1.533], [2.524, 5.373, 7.554], [7.975, 1.585, 1.257], [0.364, 2.731, 6.561], [2.07, 6.647, 10.513], [2.355, 0.28, 5.185], [0.54, 7.322, 2.124], [5.016, 2.011, 0.659], [10.392, 1.956, 0.313], [7.874, 0.771, 7.056], [9.871, 5.348, 7.078], [10.038, 0.67, 5.261], [1.349, 4.049, 1.432], [3.345, 2.911, 6.047], [1.985, 8.357, 6.003], [2.908, 1.767, 8.812], [0.095, 10.212, 7.778], [1.487, 4.928, 5.182], [0.369, 9.339, 0.189], [10.04, 1.114, 2.753], [0.628, 4.459, 9.19], [6.67, 7.796, 10.188], [2.378, 1.44, 0.835], [7.036, 2.401, 9.397], [3.62, 4.552, 2.683], [9.432, 2.395, 8.463], [8.13, 8.005, 7.679]], "Zr": [[5.082, 3.904, 4.014], [5.251, 7.473, 5.144], [9.522, 0.017, 1.059], [0.794, 6.657, 6.215], [3.715, 0.296, 10.239], [6.191, 4.559, 6.857]]}}, "structure_relaxed_by_dft": {"cubic_cell_side_angstrom": 10.512, "positions_angstrom": {"Al": [[4.47, 8.565, 2.113], [4.086, 2.238, 7.541], [6.639, 9.517, 0.036], [7.268, 9.394, 3.152], [3.18, 7.907, 9.7], [6.323, 7.367, 8.391], [2.96, 5.454, 1.206], [3.732, 5.109, 8.813], [1.561, 9.144, 7.58], [10.256, 3.799, 7.796], [7.176, 0.768, 8.709], [3.703, 1.366, 5.126], [8.665, 2.49, 10.164], [8.407, 6.372, 6.881], [9.366, 7.118, 1.479], [7.829, 4.006, 4.523], [0.584, 6.262, 9.514], [8.909, 1.41, 4.107], [0.576, 3.386, 4.914], [6.621, 1.162, 5.771], [7.496, 4.681, 1.715], [4.715, 9.786, 7.655], [2.504, 9.155, 4.502], [9.802, 1.125, 7.03], [5.48, 6.473, 0.199], [8.201, 6.768, 4.156], [8.072, 5.442, 9.896], [3.02, 4.662, 6.041], [1.491, 8.733, 1.475], [10.34, 8.357, 3.502], [5.519, 3.385, 10.063], [0.907, 0.679, 4.019]], "Hf": [[1.757, 2.957, 10.038], [9.521, 8.667, 8.942], [6.222, 1.468, 2.277], [2.905, 2.67, 2.314], [10.114, 3.246, 1.996]], "N": [[8.477, 5.946, 2.55], [6.393, 4.938, 0.274], [4.644, 5.379, 5.532], [3.406, 4.182, 10.418], [6.744, 3.586, 2.958], [6.838, 7.974, 4.14], [8.283, 10.204, 9.854], [1.224, 9.531, 3.211], [4.464, 1.937, 3.545], [7.256, 0.603, 4.044], [1.522, 2.404, 3.684], [6.625, 3.01, 5.622], [0.709, 7.576, 8.18], [7.556, 5.602, 5.43], [5.608, 10.372, 9.196], [4.547, 6.741, 9.135], [5.962, 9.78, 1.761], [4.877, 0.785, 6.524], [8.916, 8.908, 2.318], [3.096, 9.428, 8.537], [3.201, 9.053, 0.787], [9.841, 7.357, 4.978], [8.876, 4.097, 0.525], [9.403, 6.816, 10.151], [9.408, 3.257, 4.098], [7.287, 5.687, 8.222], [4.019, 8.478, 3.884], [4.89, 3.693, 8.272]], "O": [[5.502, 8.308, 7.033], [4.382, 6.788, 1.531], [2.508, 5.337, 7.546], [7.98, 1.595, 1.253], [0.368, 2.726, 6.558], [2.06, 6.629, 10.5], [2.352, 0.289, 5.167], [0.543, 7.315, 2.128], [5.007, 1.998, 0.674], [10.396, 1.974, 0.326], [7.878, 0.782, 7.049], [9.858, 5.348, 7.075], [10.037, 0.67, 5.257], [1.359, 4.074, 1.423], [3.352, 2.908, 6.016], [1.994, 8.337, 5.991], [2.885, 1.772, 8.779], [0.105, 10.199, 7.776], [1.489, 4.923, 5.161], [0.37, 9.328, 0.18], [10.017, 1.114, 2.757], [0.621, 4.457, 9.185], [6.638, 7.785, 10.187], [2.37, 1.429, 0.826], [7.02, 2.407, 9.398], [3.604, 4.558, 2.702], [9.435, 2.383, 8.468], [8.119, 7.991, 7.677]], "Zr": [[5.076, 3.903, 4.011], [5.246, 7.464, 5.13], [9.522, 0.022, 1.066], [0.793, 6.646, 6.205], [3.708, 0.288, 10.217], [6.178, 4.545, 6.87]]}}, "run_times": ["melt and quench on the learned potential PET-MAD-S 1.6 (with VASP's single points, to correct its pressure), 6 runs (97 to 99 atoms): 4,768 to 5,236 s each on 4 vCPUs (AMD EPYC).", "r²SCAN+rVV10 relaxation in VASP, 6 runs (97 to 99 atoms): 202 to 486 s each on 16 vCPUs (AMD EPYC, Intel Xeon).", "r²SCAN response to a field in VASP, 4 runs (99 atoms): 1,154 to 1,724 s each on 16 vCPUs (AMD EPYC).", "r²SCAN+rVV10 force constants in VASP, 4 runs (99 atoms): 401 to 643 s each on 16 vCPUs (AMD EPYC, Intel Xeon).", "r²SCAN+rVV10 elastic constants in VASP, 6 runs (97 to 99 atoms): 644 to 1,126 s each on 16 vCPUs (AMD EPYC, Intel Xeon).", "HSE06 levels in VASP, 4 runs (99 atoms): 113 to 175 s each on 16 vCPUs (AMD EPYC, Intel Xeon).", "r²SCAN optical spectrum in VASP, 4 runs (99 atoms): 513 to 657 s each on 16 vCPUs (AMD EPYC)."]}